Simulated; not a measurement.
{"formula": "CuHg2GaTe4", "space_group": "I-42m", "property": "Seebeck coefficient against doping and temperature", "of": {"carriers": "holes"}, "method": {"name": "Boltzmann equation at a constant relaxation time, on HSE06's bands with spin–orbit coupling", "program": "The DFT code and BoltzTraP2 26.3.1", "known_error": "In our tests on five undoped semimetals at 300 K, it had the wrong sign in two, and missed the measured coefficients by 8 to 79 μV/K, while it gave another, Fe₂VAl, a false gap of about 1 eV. In later tests with the DFT code on ScAs and WSi₂, whose bands overlap by over 1 eV, it had the right signs, and missed their small coefficients by up to 7 μV/K. In our tests on 16 doped crystals with gaps under 1 eV in r²SCAN, it missed 66 measured coefficients by 20 μV/K in the median, and nine in ten by under 70. Our tests had bands that were fitted to HSE06's levels at fewer k-points."}, "notes": ["The undoped values hang on the gap, and the coefficient above all on the assumption that electrons and holes have the same relaxation time. At 300 K they hold only for a perfect crystal, since a real one's defects can outnumber so few carriers.", "Each mass is that of one parabolic band with as many holes and the same conductivity or Seebeck coefficient. Those are of the holes alone, and count the undoped crystal's own among them.", "The values without an axis are for grains of all orientations side by side.", "While one sign of carrier conducts, the coefficient depends on how the relaxation time changes with energy, and not on its length. The second set of values has scattering in proportion to the density of states, which in doped crystals missed measurements by more, nearly always falling short, and sometimes had the wrong sign.", "Doping only moves the Fermi level in the static crystal's bands, which is crude at 10²¹ per cm³. Phonon drag and polarons are left out, and whether the crystal can be so doped or so heated isn't calculated.", "The remaining notes are on the crystal's structure and ground state.", "r²SCAN+rVV10 puts Cu's and Ag's filled d levels too high, so such a compound's gap is typically 0.6 to 1.1 eV too narrow, and can close."], "caution": "Some of these results are doubtful; see the notes after them.", "values": {"net_doping_per_cm3": [1e+18, 1e+19, 1e+20, 1e+21], "seebeck_coefficient_microvolt_per_K": {"300 K": [331, 186, 91, 25], "600 K": [414, 312, 156, 50], "900 K": [-45, 345, 205, 75]}, "seebeck_coefficient_with_scattering_by_density_of_states_microvolt_per_K": {"300 K": [198, 49, 47, 4], "600 K": [-164, 153, 79, 10], "900 K": [-238, -109, 103, 19]}, "seebeck_coefficient_by_axis_microvolt_per_K": {"a": {"300 K": [315, 175, 91, 24], "600 K": [403, 306, 155, 49], "900 K": [-57, 340, 204, 72]}, "c": {"300 K": [385, 214, 92, 26], "600 K": [438, 327, 159, 53], "900 K": [-17, 358, 209, 79]}}, "conductivity_over_relaxation_time_1e18_per_ohm_m_s": {"300 K": [0.094, 0.73, 5.7, 44], "600 K": [0.071, 0.62, 5.5, 43], "900 K": [0.25, 0.59, 5.3, 42]}, "conductivity_over_relaxation_time_by_axis_1e18_per_ohm_m_s": {"a": {"300 K": [0.11, 0.78, 5.7, 44], "600 K": [0.074, 0.64, 5.6, 43], "900 K": [0.27, 0.6, 5.3, 41]}, "c": {"300 K": [0.064, 0.62, 5.6, 45], "600 K": [0.063, 0.57, 5.4, 44], "900 K": [0.22, 0.56, 5.2, 43]}}, "undoped_seebeck_coefficient_microvolt_per_K": {"300 K": -456, "600 K": -250, "900 K": -168}, "undoped_seebeck_coefficient_with_scattering_by_density_of_states_microvolt_per_K": {"300 K": -616, "600 K": -307, "900 K": -203}, "undoped_seebeck_coefficient_by_axis_microvolt_per_K": {"a": {"300 K": -444, "600 K": -255, "900 K": -174}, "c": {"300 K": -491, "600 K": -239, "900 K": -154}}, "undoped_conductivity_over_relaxation_time_1e18_per_ohm_m_s": {"300 K": 0.00053, "600 K": 0.057, "900 K": 0.33}, "undoped_conductivity_over_relaxation_time_by_axis_1e18_per_ohm_m_s": {"a": {"300 K": 0.00059, "600 K": 0.062, "900 K": 0.36}, "c": {"300 K": 0.00042, "600 K": 0.047, "900 K": 0.28}}, "undoped_carriers_of_each_sign_per_cm3": {"300 K": 810000000000000.0, "600 K": 1.1e+17, "900 K": 8.2e+17}, "fermi_level_below_the_valence_band_top_eV": {"300 K": [-0.02, 0.05, 0.16, 0.49], "600 K": [-0.14, -0.02, 0.14, 0.48], "900 K": [-0.26, -0.11, 0.1, 0.46]}, "conductivity_mass_in_electron_masses": {"300 K": [0.3, 0.39, 0.5, 0.64], "600 K": [0.44, 0.46, 0.51, 0.65], "900 K": [0.5, 0.5, 0.53, 0.67]}, "seebeck_mass_in_electron_masses": {"300 K": [0.28, 0.39, 0.69, 0.82], "600 K": [0.53, 0.57, 0.7, 0.84], "900 K": [0.65, 0.66, 0.72, 0.86]}, "highest_power_factor_over_relaxation_time_1e10_W_per_m_K2_s": {"300 K": 4.7, "600 K": 14, "900 K": 26}, "doping_at_that_power_factor_per_cm3": {"300 K": 1e+20, "600 K": 2e+20, "900 K": 3e+20}, "seebeck_coefficient_at_that_power_factor_microvolt_per_K": {"300 K": 89, "600 K": 118, "900 K": 128}, "with_a_coefficient_of_at_least_100_microvolt_per_K": {"highest_power_factor_over_relaxation_time_1e10_W_per_m_K2_s": {"300 K": 4.6}, "doping_at_that_power_factor_per_cm3": {"300 K": 8e+19}, "seebeck_coefficient_at_that_power_factor_microvolt_per_K": {"300 K": 101}}, "gap_of_these_bands_eV": 0.36}, "structure": {"cell": {"a": 6.214, "c": 12.686}, "sites": [["Cu", "2a", 0, 0, 0], ["Hg", "4d", 0, 0.5, 0.25], ["Ga", "2b", 0, 0, 0.5], ["Te", "8i", 0.245, 0.245, 0.1117]], "relaxed_in": "r²SCAN+rVV10", "starting_structure": "a calculated one, made by putting other elements into a structure from the Materials Project or the Crystallography Open Database and relaxing it with the learned potential PET-OMat"}, "ground_state": {"method": "r²SCAN+rVV10", "program": "dft", "energy_above_hull_meV_per_atom": 13, "magnetic_order": "none"}, "notes_on_the_results": {"notes": ["HSE06's levels were calculated at every k-point. A rough fit to them, from r²SCAN's bands, served only to choose the first of those k-points.", "The bands have a gap of 0.36 eV, against a gap of 0.02 eV in r²SCAN with spin–orbit coupling. HSE06 was made self-consistent on a thin k-mesh, which can widen a narrow gap by about 0.05 eV.", "Within 0.3 eV of their top, the valence bands have maxima at Γ (one valley) and at Γ (one valley, 0.12 eV lower).", "The sums count the calculated bands' states within 1.2 eV of the band edges, with BoltzTraP2's limit on the Fermi function's argument (fd._FD_XMAX) set to 60. For the second set, our script finds the mean squared velocity at each energy in bins of 0.005 meV, on up to eight randomly shifted k-meshes.", "BoltzTraP2 interpolated the bands from 111 k-points that symmetry leaves distinct, and misses further points near the edges by about 1 meV. As a check, the sums were repeated with those further points in the interpolation, with other random shifts. That changes the given tables of Seebeck coefficients and conductivities by 6% or less, with a coefficient's size taken as at least 86 μV/K and at most 500.", "The undoped crystal's own electrons and holes change the coefficient by 10 μV/K or more up to 10¹⁸ per cm³ at 600 K and up to 10¹⁹ at 900 K, and the second set's often at heavier doping and lower temperature too. Those values, of which some even have their sign reversed, hang on the gap, and on giving electrons and holes the same relaxation time.", "The highest power factor is sought among the dopings of 10¹⁷ to 10²¹ per cm³ that give the coefficient the carriers' own sign, and leave the Fermi level within 0.5 eV of the gap. At 300 K its coefficient is under 100 μV/K in size, so the carriers' own conduction of heat would leave a poor thermoelectric.", "The remaining notes are on the crystal's structure and ground state.", "Another structure of this formula, one from Alexandria in space group I-4, lies 13 meV per atom below the crystal."]}, "run_times": {"this_property": ["r²SCAN single point, 2 runs (8 atoms): 10 s (36 k-points) and 14 s (147 k-points) on 4 vCPUs (AMD EPYC).", "r²SCAN single point with band energies, 3 runs (8 atoms, 5×5×5 k-mesh): from 10 s (bands at 3 k-points) to 32 s (bands at 61 k-points) on 4 vCPUs (AMD EPYC), summing to 54 s.", "r²SCAN+SOC single point with band energies, 6 runs (8 atoms, 75 k-points): from 17 s (bands at 10 k-points) to 48 s (bands at 64 k-points) on 16 vCPUs (AMD EPYC), summing to 2.7 min.", "r²SCAN+SOC single point with band energies (8 atoms, 75 k-points, bands at 5 k-points): 30 s on 4 vCPUs (AMD EPYC).", "Gaussian-process model of a hybrid's correction to the bands, 5 runs: 1 s each on 4 vCPUs (Intel Xeon), summing to 5 s.", "HSE06+SOC single point with band energies, 7 runs (8 atoms, 16 k-points, light settings): from 4.2 min (bands at 12 k-points) to 48 min (bands at 84 k-points) on 16 vCPUs, summing to 92 min.", "BoltzTraP2, band interpolation and Boltzmann transport, 2 runs (8 atoms, 10 bands): 20 s (111 irreducible k-points) and 20 s (139 irreducible k-points) on 4 vCPUs (Intel Xeon).", "BoltzTraP2, band interpolation and search for valleys (8 atoms, 10 bands, 111 irreducible k-points): 6 s on 4 vCPUs (Intel Xeon).", "Together these used 26 vCPU-hours."]}}